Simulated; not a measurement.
{"formula": "MnSn2Te3", "space_group": "Pnma", "property": "magnetic ground state among collinear orders", "method": {"name": "r²SCAN+rVV10", "program": "dft", "known_error": "On insulators without a U in our tests, it told rightly whether a magnet has a net moment or is an antiferromagnet in 124 of 135, missed measured ordered moments by 0.4 μB on average, and gave an order to 9 of 22 that really have none. Its competing phases and elements may have used any of our builds. Put on one zero, their energies agreed within 0.13 meV per atom in nine of ten, but about one magnetic run in fifty ended in another state."}, "notes": ["The moments are spins alone, and a site's is that within a sphere whose radius is about 0.4 of its atom's shortest bond.", "The values with spin–orbit coupling rest on a further run, with no atom moved and the spins started along c. All the others leave it out.", "Without a U, the gap in r²SCAN+rVV10 of a compound with moments on an open d shell can be several times too narrow."], "caution": "Some of these results are doubtful; see the notes after them.", "values": {"magnetic_order": "antiferromagnetic", "kind_of_order_is_decided_in_this_method": true, "net_moment_μB_per_formula_unit": 0.0, "site_moments_μB": {"Mn": [4.27, -4.27]}, "with_spin_orbit": {"sizes_of_spin_moments_μB": {"Mn": 4.27}}, "without_it_on_the_same_k_points": {"sizes_of_spin_moments_μB": {"Mn": 4.27}}, "list_of_orders": [{"order": "the ground state's order (spins opposed in all of the Mn–Mn pairs at 4.39 Å, none at 6.19 Å and half at 6.36 Å)", "energy_meV_per_magnetic_atom": -52}, {"order": "spins opposed in all of the Mn–Mn pairs at 4.39 Å, half at 6.19 Å and half at 6.36 Å", "energy_meV_per_magnetic_atom": -50}, {"order": "spins opposed in all of the Mn–Mn pairs at 4.39 Å, all at 6.19 Å and half at 6.36 Å", "energy_meV_per_magnetic_atom": -48}, {"order": "spins opposed in none of the Mn–Mn pairs at 4.39 Å, all at 6.19 Å and all at 6.36 Å", "energy_meV_per_magnetic_atom": -16.1}, {"order": "parallel spins", "energy_meV_per_magnetic_atom": 0}]}, "structure": {"cell": {"a": 9.376, "b": 4.346, "c": 18.856}, "sites": [["Mn", "4c", 0.1422, 0.25, 0.1431], ["Sn", "4c", 0.0842, 0.25, 0.7493], ["Sn", "4c", 0.2221, 0.25, 0.4871], ["Te", "4c", 0.0007, 0.25, 0.9058], ["Te", "4c", 0.2061, 0.25, 0.283], ["Te", "4c", 0.3997, 0.25, 0.0764]], "relaxed_in": "r²SCAN+rVV10", "starting_structure": "a calculated one from the Alexandria database"}, "ground_state": {"method": "r²SCAN+rVV10", "program": "dft", "energy_above_hull_meV_per_atom": 82}, "notes_on_the_results": {"notes": ["By their coarse meshes of k-points, the list's energies can be several meV off.", "Spins are opposed in all of the Mn–Mn pairs at 4.35 Å and in none at 6.18 Å. The spins form (010) layers 2.2 Å apart, two up and two down.", "This is the lowest state found from ten collinear starts. The list's distances and energies, per Mn, are from rougher runs with fewer k-points, on the structure relaxed from parallel spins. With the two compared states relaxed and with the full k-points, this state lies 55 meV per Mn below parallel spins. The list leaves out further states, from −11.6 up."]}}